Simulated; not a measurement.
{"formula": "C12H9NO4", "space_group": "P-1", "property": "effective masses", "method": {"name": "r²SCAN+rVV10 without spin–orbit coupling or phonons, as the bare bands' conductivity masses, averaged over each edge's carriers at 300 K", "program": "The DFT code and BoltzTraP2 26.3.1"}, "notes": ["A carrier's mass is the harmonic mean over directions.", "The distance to the next band is the least at one k-point, among the states within 0.1 eV of the edge.", "A density-of-states mass gives the effective density of states at 300 K, and can lie under the conductivity mass where a band isn't parabolic.", "Values are capped at 50 mₑ. A heavier mass is only rough, and the interpolation's noise can make it far too light.", "Coordinates of k are in the reciprocal axes of the conventional cell.", "The remaining notes are on the crystal's structure and ground state.", "In a crystal of molecules, the gap in r²SCAN+rVV10 was typically 35 to 45% narrower than by G₀W₀ in our tests."], "caution": "Some of these results are doubtful; see the notes after them.", "values": {"electron_mass_mₑ": 8.6, "electron_masses_by_direction_mₑ": {"at 2° from b": 3.1, "at 9° from the normal to the bc plane": 43, "normal to the ab plane": "over 50"}, "electron_density_of_states_mass_mₑ": 9.8, "effective_density_of_conduction_states_at_300_K_per_cm3": 7.7e+20, "conduction_bottom_at": "zone-boundary point k = (0, 0.5, 0)", "distance_to_the_next_conduction_band_eV": 0.16, "hole_mass_mₑ": 24, "hole_masses_by_direction_mₑ": {"at 3° from [01−1]": 11, "at 25° from [1−1−1]": 48, "at 11° from a": "over 50"}, "hole_density_of_states_mass_mₑ": 16, "effective_density_of_valence_states_at_300_K_per_cm3": 1.6e+21, "valence_top_at": "near k = (0.1, 0.24, −0.25)", "distance_to_the_next_valence_band_eV": 0.0}, "structure": {"cell": {"a": 6.484, "b": 7.091, "c": 11.443, "alpha": 79.1, "beta": 78.68, "gamma": 76.2}, "sites": [["C", "2i", 0.0193, 0.2144, 0.1609], ["C", "2i", 0.0887, 0.7205, 0.5202], ["C", "2i", 0.0829, 0.6909, 0.3179], ["C", "2i", 0.138, 0.2326, 0.6659], ["C", "2i", 0.1319, 0.202, 0.4638], ["C", "2i", 0.1386, 0.8292, 0.8812], ["C", "2i", 0.1672, 0.7044, 0.6352], ["C", "2i", 0.2005, 0.1593, 0.3389], ["C", "2i", 0.2021, 0.2879, 0.0791], ["C", "2i", 0.2005, 0.6656, 0.4119], ["C", "2i", 0.2496, 0.1779, 0.556], ["C", "2i", 0.4486, 0.2643, 0.901], ["H", "2i", 0.1256, 0.8238, 0.9774], ["H", "2i", 0.163, 0.6452, 0.2323], ["H", "2i", 0.2255, 0.2168, 0.7398], ["H", "2i", 0.2823, 0.8629, 0.8231], ["H", "2i", 0.3712, 0.6015, 0.4008], ["H", "2i", 0.4216, 0.1219, 0.5444], ["H", "2i", 0.3879, 0.407, 0.8507], ["H", "2i", 0.4324, 0.7192, 0.0488], ["H", "2i", 0.5147, 0.1535, 0.8422], ["O", "2i", 0.2742, 0.1939, 0.984], ["O", "2i", 0.2712, 0.4222, 0.0973], ["O", "2i", 0.3464, 0.6402, 0.6594], ["O", "2i", 0.3748, 0.0813, 0.29], ["N", "2i", 0.0149, 0.2223, 0.2832]], "relaxed_in": "r²SCAN+rVV10", "starting_structure": "a measured one from the Crystallography Open Database"}, "ground_state": {"method": "r²SCAN+rVV10", "program": "dft", "energy_above_hull_meV_per_atom": 255, "magnetic_order": "none"}, "notes_on_the_results": {"notes": ["Electrons, whose edge lies at the zone-boundary point k = (0, 0.5, 0): 3.06 mₑ at 2° from b, 43.2 at 9° from the normal to the bc plane and 2200 normal to the ab plane, with a harmonic mean of 8.57. Their density-of-states mass, with all bands and valleys, is 9.78 mₑ. At the edge's own wavevector, the next band lies 0.33 eV higher. Among the states within 0.1 eV of the edge, that vertical distance falls to about 0.16 eV.", "Holes, whose edge lies at a point near k = (0.1, 0.24, −0.25): 11.2 mₑ at 3° from [01−1], 48.2 at 25° from [1−1−1] and 80 at 11° from a, with a harmonic mean of 24.4. Their density-of-states mass, with all bands and valleys, is 16.2 mₑ. At the edge's own wavevector, the next band lies 0.14 eV lower. Among the states within 0.1 eV of the edge, that vertical distance falls to zero.", "HSE06 puts the valence top at zone-boundary point k = (0, 0, 0.5), so the holes' masses may differ from these.", "The remaining notes are on the crystal's structure and ground state.", "Its volume ends 9% smaller than in the measured structure from which it began. The calculation leaves out thermal and zero-point expansion."], "on_the_method": {"known_error": "We have no test on crystals of molecules or on bands as narrow as its electrons' and holes', whose masses depend strongly on the functional, and whose real carriers often hop as small polarons."}}, "run_times": {"this_property": ["r²SCAN+rVV10 single point with band energies, 6 runs (52 atoms, 24 k-points): from 7 s (bands at 1 k-point) to 31 s (bands at 320 k-points) on 16 vCPUs, summing to 1.9 min.", "BoltzTraP2, band interpolation and Boltzmann transport (52 atoms, 7 bands, 340 irreducible k-points): 7 s on 4 vCPUs (Intel Xeon).", "Together these used 31 vCPU-minutes."]}}